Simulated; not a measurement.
{"formula": "H2ICl2", "space_group": "C2/c", "property": "electric field gradients and quadrupole couplings", "method": {"name": "r²SCAN+rVV10", "program": "dft", "known_error": "In our tests on 74 crystals, 83 quadrupole couplings of various elements lay typically 10% from the measured ones, and within 25% four times in five, though small ones can be far off."}, "notes": ["The gradients are for atoms at rest. Vzz is the tensor's principal value of largest size. A coupling is the size of eQVzz/h, for the isotope's tabulated quadrupole moment Q (Stone, IAEA, INDC(NDS)-0833, 2021).", "Spin–orbit coupling is left out, which can move the gradients at and beside I. In our tests it moved some heavy elements' by next to nothing, and Bi's in Bi₂Se₃ by over half.", "Our tests had no ²H."], "caution": "Some of these results are doubtful; see the notes after them.", "values": {"sites": {"H": {"Vzz_1e21_V_per_m2": 2.2, "asymmetry": 0.02, "isotope": "2H", "quadrupole_coupling_size_MHz": 0.152, "highest_NQR_line_MHz": 0.115}, "I": {"Vzz_1e21_V_per_m2": 114, "asymmetry": 0.36, "isotope": "127I", "quadrupole_coupling_size_MHz": 1895, "highest_NQR_line_MHz": 555}, "Cl": {"Vzz_1e21_V_per_m2": 28.6, "asymmetry": 0.16, "Vzz_axis": "towards a neighbouring H", "isotope": "35Cl", "quadrupole_coupling_size_MHz": 56.5, "highest_NQR_line_MHz": 28.4}}}, "structure": {"cell": {"a": 11.764, "b": 8.848, "c": 5.566, "beta": 116}, "sites": [["H", "8f", 0.1574, 0.0342, 0.3873], ["I", "4e", 0, 0.5454, 0.25], ["Cl", "8f", 0.1505, 0.1261, 0.1985]], "relaxed_in": "r²SCAN+rVV10", "starting_structure": "a calculated one from the Alexandria database"}, "ground_state": {"method": "r²SCAN+rVV10", "program": "dft", "energy_above_hull_meV_per_atom": 43, "magnetic_order": "none"}, "notes_on_the_results": {"notes": ["By Löwdin's projections, Cl's p orbital along the axis of Vzz holds 1.41 electrons, and the two across it 1.96 each on average. These counts move charge from anions to cations, so they compare only between sites with like neighbours, and to about 0.03 electron. In our tests such counts followed large changes of a gradient, but not always those of about 10%.", "At H and I, a coarser mesh of k-points may change the gradient by up to a quarter, or by 0.04 × 10²¹ V/m² where it is small.", "The remaining notes are on the crystal's structure and ground state.", "The ground state's bands, in r²SCAN+rVV10, touch or overlap only slightly, and that functional can close a real gap."]}, "run_times": {"this_property": ["r²SCAN+rVV10 single point with electric field gradients, 2 runs (10 atoms): 15 s (726 k-points) and 38 s (1,600 k-points) on 16 vCPUs (Intel Xeon).", "r²SCAN+rVV10 single point (10 atoms, 320 k-points): 8 s on 16 vCPUs (AMD EPYC).", "Together these used 16 vCPU-minutes."]}}